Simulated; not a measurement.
{"material": "amorphous SiO₂/largely crystalline HfO₂ with an oxide layer of 75% La and 25% Li", "family": "dipole layers between amorphous silica and largely crystalline hafnia", "design": {"dopant": "La", "codopant": "Li", "share": 25}, "added_cations_1e14_per_cm2": {"La": 5.44, "Li": 1.81}, "method": "Learned potentials made this structure. NEP89 quenched the two films, and PET-MAD relaxed them, and then, with every mass set to 25 u, melted the middle of the stack at 5000 K, held it at 3200 K for 4.5 ps, cooled it to 1400 K in 9 ps and then to 100 K, and relaxed it. r²SCAN at 500 eV (PAW, Γ point, dipole correction) then relaxed it for up to 12 steps, towards 0.12 eV/Å. Atoms tagged 0 stayed where the potentials put them, and those tagged 2 moved as one body. The undoped stacks' and crystalline oxides' values were calculated beforehand in the DFT code, with the same PAW files. A threshold shift is the vacuum step of a blank, which is the same stack with a layer of HfO₂, less this stack's.", "check_against_measurements": "This method missed its check: for six elements, differences between mean shifts were 0.32 V off, where 0.25 was allowed and predicting no change gives 0.44. That supports a large change's direction, and not its size. The other quantities are unchecked. No measured shift was compared for Li.", "limits": "There is no silicon channel, gate metal or fixed charge, and the layer was put at the interface by hand. The potentials have no explicit long-range electrostatics. PET-MAD's energies favour large dipoles more than r²SCAN's do, so it probably exaggerates differences between layers. The slab's free faces can set its gap. The melt's height is fixed by an assumed volume for each oxide, which the added thickness mostly repeats.", "note": "This is one small glass. Its step scatters from glass to glass by 0.6 to 1.2 V, depending on the layer, so only the mean of many is a prediction. A state's shares are as the DFT code divides it among the atoms, and another division would give other shares.", "zero_of_the_shifts": "The blank only adds HfO₂ to HfO₂, which should shift nothing, yet its vacuum step lies 0.26 ± 0.05 V from that of the stack with no layer, for an unknown cause. So the zero of these shifts is unsure by about that much, and those from the blank were mostly more negative than the measured ones.", "threshold_shift_of_all_cells_V": {"mean": -0.738, "standard_error": 0.068, "cells": 127, "mean_from_the_stack_with_no_layer": -0.471}, "r2SCAN": {"vacuum_step_hafnia_less_silica_eV": -0.769, "slab_gap_eV": 4.13, "highest_filled_state_shares": {"Si": 0.01, "O": 0.91, "Hf": 0.0, "La": 0.08, "Li": 0.0}, "lowest_empty_state_shares": {"Si": 0.01, "O": 0.47, "Hf": 0.27, "La": 0.25, "Li": 0.0}, "threshold_shift_V": -0.636, "largest_force_left_eV_per_angstrom": 0.415, "dopants": {"La": {"effective_coordination_number": 5.13, "oxygen_bond_angstrom": 2.432, "share_of_its_oxygens_on_Si": 0.58, "share_of_its_oxygens_on_Hf": 0.38}, "Li": {"effective_coordination_number": 2.87, "oxygen_bond_angstrom": 1.909, "share_of_its_oxygens_on_Si": 1.0, "share_of_its_oxygens_on_Hf": 0.0}}, "Si_O_Si_bridges": 40, "oxygens_on_one_Si": 16, "O_O_bonds": 0}, "structure_from_the_learned_potentials": {"cell_angstrom": [10.5, 10.5, 29.0], "elements": "Si O Si O O Si Si O Si O O O O Si O Si O O O O Si O Si O O Si Si Si O O O O Si O O Si O O O Si O O O Si O Si O O O O O O O Si Si O O O O O O O Si Si Si O Si O O Si O O O Hf O O O Hf Hf O Hf O O O O O O O O O O Hf O O O Hf O O O Hf O O O O O Hf O O O Hf O Hf O Hf Hf O Hf O O O O O Hf Hf O Hf Hf O O O Hf O Hf Hf O O Hf O O O Hf O Hf Hf O O O La La Li O La O La O La O O O La O Li", "tags": "000011000110111111111010000111101010110101001101010011001110000000001100122111212212122122211111112122112221221221221211122211112212211221222111111111111111111111", "positions_angstrom": [[4.75, 7.036, 8.753], [2.42, 5.132, 6.007], [0.911, 1.338, 6.272], [9.968, 1.146, 5.503], [7.455, 1.373, 13.57], [7.149, 5.498, 9.394], [4.015, 5.354, 6.385], [6.361, 6.863, 8.963], [9.177, 10.267, 5.936], [10.064, 7.5, 9.726], [8.129, 10.204, 11.709], [8.077, 5.046, 8.106], [9.244, 3.986, 13.159], [4.242, 0.69, 11.118], [6.176, 4.511, 10.211], [9.774, 6.228, 10.741], [2.606, 4.258, 10.594], [9.939, 6.622, 12.259], [4.517, 0.823, 9.522], [1.922, 8.762, 9.832], [1.594, 4.819, 9.466], [4.184, 5.686, 7.994], [3.024, 8.322, 10.99], [8.884, 2.545, 8.218], [4.571, 6.675, 5.597], [6.017, 2.934, 6.36], [1.333, 4.062, 6.601], [6.889, 0.096, 12.749], [2.628, 7.406, 12.212], [0.178, 7.041, 14.841], [3.704, 9.719, 11.441], [9.097, 10.41, 7.576], [9.787, 2.526, 16.204], [2.568, 8.235, 5.616], [3.201, 1.835, 11.553], [8.727, 3.839, 7.245], [0.172, 9.683, 12.436], [7.113, 1.227, 9.729], [7.56, 3.459, 6.155], [10.363, 2.852, 13.225], [10.188, 4.301, 6.607], [2.131, 7.657, 16.274], [1.618, 2.688, 5.766], [0.97, 7.788, 8.969], [1.797, 6.361, 8.988], [9.749, 0.165, 11.641], [4.386, 8.223, 7.693], [1.301, 3.26, 12.682], [6.209, 0.022, 7.612], [9.814, 0.482, 9.958], [0.701, 8.116, 7.434], [10.209, 9.089, 5.416], [0.091, 4.9, 10.144], [2.735, 3.341, 11.967], [6.171, 10.5, 5.982], [0.667, 1.459, 7.872], [8.2, 5.841, 10.6], [3.776, 4.04, 12.944], [4.212, 7.398, 10.226], [5.818, 1.536, 5.52], [7.659, 10.104, 5.406], [1.819, 3.884, 8.122], [4.148, 8.184, 6.07], [5.887, 1.155, 8.722], [1.2, 8.951, 6.13], [4.926, 4.071, 5.967], [9.696, 1.158, 8.462], [5.078, 9.391, 5.48], [9.79, 1.718, 12.178], [0.987, 6.466, 16.118], [1.77, 10.483, 6.142], [5.759, 2.565, 7.931], [4.288, 0.762, 19.113], [4.308, 2.515, 23.17], [0.308, 9.518, 21.581], [6.731, 4.19, 19.932], [1.495, 4.159, 19.96], [5.428, 9.484, 19.41], [6.974, 7.765, 22.067], [10.41, 6.57, 17.405], [4.311, 6.014, 23.169], [3.165, 0.766, 23.592], [9.607, 7.666, 19.595], [5.607, 7.763, 23.539], [1.587, 9.511, 17.968], [0.31, 6.017, 21.581], [5.559, 9.517, 21.583], [5.346, 0.709, 15.865], [0.355, 4.265, 23.536], [8.084, 2.515, 21.778], [8.087, 6.015, 21.776], [3.25, 4.682, 17.492], [6.826, 7.793, 19.85], [4.563, 6.178, 17.459], [0.42, 2.518, 17.368], [5.55, 6.066, 19.382], [9.354, 9.8, 18.147], [1.601, 7.888, 19.946], [8.415, 4.265, 23.589], [0.43, 6.048, 19.44], [5.556, 2.516, 21.583], [3.167, 7.766, 23.591], [1.123, 0.821, 19.919], [8.891, 2.128, 19.076], [0.305, 2.514, 21.579], [9.56, 2.514, 23.166], [3.164, 4.266, 23.594], [4.324, 7.739, 19.653], [5.606, 4.264, 23.539], [9.563, 9.514, 23.17], [6.728, 0.694, 19.892], [9.559, 6.014, 23.166], [0.358, 0.766, 23.538], [8.013, 4.061, 18.333], [1.723, 4.265, 22.065], [2.837, 9.516, 21.779], [3.746, 0.693, 16.964], [5.559, 6.014, 21.582], [6.835, 9.42, 17.892], [6.246, 6.646, 14.12], [9.624, 4.518, 19.306], [8.417, 0.767, 23.594], [4.31, 9.515, 23.168], [6.973, 0.765, 22.068], [4.3, 4.364, 19.354], [0.318, 9.453, 19.504], [8.231, 7.811, 18.102], [6.601, 2.53, 17.844], [2.834, 2.516, 21.78], [2.837, 6.014, 21.779], [5.221, 2.557, 19.386], [5.607, 0.767, 23.541], [1.723, 0.764, 22.064], [2.873, 7.918, 18.188], [2.208, 6.013, 18.514], [8.085, 9.516, 21.785], [1.725, 7.765, 22.065], [4.309, 9.234, 17.54], [8.416, 7.762, 23.593], [0.357, 7.766, 23.537], [6.972, 4.265, 22.065], [2.337, 0.296, 15.68], [7.858, 0.729, 18.099], [0.327, 2.624, 19.421], [3.874, 2.731, 17.388], [1.801, 5.05, 16.1], [8.732, 3.813, 16.329], [7.524, 2.998, 11.557], [8.563, 6.092, 14.146], [0.81, 7.789, 12.795], [6.519, 4.028, 13.269], [0.605, 9.594, 15.786], [8.082, 7.811, 16.106], [6.483, 2.617, 15.115], [6.401, 9.351, 13.564], [5.016, 5.775, 12.404], [8.714, 1.268, 16.319], [10.492, 2.297, 14.759], [7.259, 5.939, 18.094], [5.909, 8.452, 15.537], [5.65, 0.869, 11.94], [7.926, 10.048, 9.754]]}, "structure_after_r2SCAN": {"cell_angstrom": [10.5, 10.5, 29.0], "elements": "Si O Si O O Si Si O Si O O O O Si O Si O O O O Si O Si O O Si Si Si O O O O Si O O Si O O O Si O O O Si O Si O O O O O O O Si Si O O O O O O O Si Si Si O Si O O Si O O O Hf O O O Hf Hf O Hf O O O O O O O O O O Hf O O O Hf O O O Hf O O O O O Hf O O O Hf O Hf O Hf Hf O Hf O O O O O Hf Hf O Hf Hf O O O Hf O Hf Hf O O Hf O O O Hf O Hf Hf O O O La La Li O La O La O La O O O La O Li", "tags": "000011000110111111111010000111101010110101001101010011001110000000001100122111212212122122211111112122112221221221221211122211112212211221222111111111111111111111", "positions_angstrom": [[4.75, 7.036, 8.753], [2.42, 5.132, 6.007], [0.911, 1.338, 6.272], [9.968, 1.146, 5.503], [7.261, 1.693, 13.489], [7.112, 5.478, 9.349], [4.015, 5.354, 6.385], [6.361, 6.863, 8.963], [9.177, 10.267, 5.936], [10.021, 7.436, 9.598], [8.114, 10.442, 11.73], [8.077, 5.046, 8.106], [9.276, 4.231, 12.89], [4.172, 0.684, 11.048], [6.072, 4.526, 10.104], [9.743, 6.206, 10.661], [2.71, 4.308, 10.584], [9.827, 6.783, 12.112], [4.491, 0.768, 9.463], [1.861, 8.8, 9.851], [1.644, 4.837, 9.461], [4.184, 5.686, 7.994], [2.985, 8.344, 10.969], [8.884, 2.545, 8.218], [4.571, 6.675, 5.597], [6.017, 2.934, 6.36], [1.333, 4.062, 6.601], [6.838, 0.331, 12.731], [2.581, 7.384, 12.153], [-0.087, 7.338, 14.503], [3.666, 9.718, 11.456], [9.097, 10.41, 7.576], [9.651, 2.645, 15.894], [2.568, 8.235, 5.616], [3.051, 1.782, 11.397], [8.727, 3.839, 7.245], [0.103, 9.974, 12.56], [7.103, 1.24, 9.728], [7.56, 3.459, 6.155], [10.355, 3.08, 13.015], [10.188, 4.301, 6.607], [1.974, 7.816, 15.813], [1.618, 2.688, 5.766], [0.97, 7.788, 8.969], [1.848, 6.39, 9.013], [9.709, 0.365, 11.615], [4.386, 8.223, 7.693], [1.352, 3.424, 12.595], [6.209, 0.022, 7.612], [9.818, 0.451, 9.937], [0.701, 8.116, 7.434], [10.209, 9.089, 5.416], [0.144, 4.901, 10.141], [2.766, 3.287, 11.898], [6.171, 10.5, 5.982], [0.667, 1.459, 7.872], [8.188, 5.719, 10.548], [3.901, 3.777, 12.907], [4.189, 7.446, 10.202], [5.818, 1.536, 5.52], [7.659, 10.104, 5.406], [1.819, 3.884, 8.122], [4.148, 8.184, 6.07], [5.887, 1.155, 8.722], [1.2, 8.951, 6.13], [4.926, 4.071, 5.967], [9.696, 1.158, 8.462], [5.078, 9.391, 5.48], [9.808, 1.963, 11.934], [0.783, 6.675, 15.694], [1.77, 10.483, 6.142], [5.759, 2.565, 7.931], [3.986, 1.028, 18.608], [4.016, 2.668, 22.735], [0.015, 9.672, 21.147], [6.462, 4.32, 19.515], [1.242, 4.313, 19.543], [5.105, 9.661, 18.957], [6.682, 7.918, 21.632], [10.238, 6.67, 16.984], [4.018, 6.167, 22.734], [2.872, 0.919, 23.157], [9.358, 7.754, 19.159], [5.315, 7.916, 23.105], [1.226, 9.67, 17.492], [0.018, 6.17, 21.147], [5.266, 9.671, 21.148], [4.985, 0.749, 15.379], [0.063, 4.418, 23.102], [7.792, 2.668, 21.344], [7.794, 6.168, 21.342], [3.009, 4.832, 16.928], [6.52, 7.968, 19.421], [4.38, 6.266, 16.926], [0.325, 2.737, 17.023], [5.249, 6.181, 18.898], [8.929, 9.924, 17.927], [1.329, 8.036, 19.51], [8.122, 4.418, 23.155], [0.21, 6.17, 18.977], [5.263, 2.669, 21.148], [2.874, 7.919, 23.156], [0.851, 0.964, 19.504], [8.618, 2.292, 18.626], [0.012, 2.667, 21.144], [9.267, 2.667, 22.731], [2.871, 4.419, 23.16], [4.059, 7.87, 19.146], [5.313, 4.417, 23.104], [9.27, 9.667, 22.735], [6.42, 0.881, 19.456], [9.267, 6.167, 22.732], [0.066, 0.919, 23.104], [7.772, 4.214, 17.895], [1.431, 4.418, 21.631], [2.544, 9.669, 21.345], [3.386, 0.881, 16.475], [5.266, 6.168, 21.147], [6.483, 9.615, 17.448], [5.886, 6.859, 13.756], [9.366, 4.664, 18.898], [8.124, 0.92, 23.159], [4.018, 9.668, 22.734], [6.681, 0.918, 21.633], [4.05, 4.403, 18.763], [0.031, 9.604, 19.062], [7.912, 8.002, 17.773], [6.334, 2.686, 17.357], [2.541, 2.669, 21.346], [2.545, 6.167, 21.345], [5.056, 2.685, 19.024], [5.314, 0.92, 23.106], [1.43, 0.918, 21.63], [2.53, 8.112, 17.736], [2.01, 6.146, 18.05], [7.793, 9.669, 21.351], [1.432, 7.918, 21.63], [3.956, 9.445, 17.154], [8.124, 7.916, 23.158], [0.065, 7.92, 23.103], [6.68, 4.418, 21.63], [2.06, 0.441, 15.157], [7.575, 0.905, 17.63], [0.046, 2.785, 19.032], [3.636, 2.948, 16.416], [1.574, 5.258, 15.54], [8.606, 3.917, 15.996], [7.538, 3.162, 11.482], [8.261, 6.244, 13.93], [0.791, 7.588, 12.806], [6.549, 4.39, 13.101], [0.241, 9.842, 15.062], [7.746, 7.868, 15.79], [5.573, 2.877, 14.672], [6.463, 9.527, 13.484], [4.822, 5.82, 12.192], [8.765, 1.272, 16.031], [10.394, 2.404, 14.478], [6.982, 6.07, 17.718], [5.516, 8.577, 15.245], [5.527, 0.968, 11.901], [7.912, 10.08, 9.809]]}, "run_times": ["melt and quench of 2 cells with the learned potential PET-MAD, 64 runs (162 atoms): 2,010 to 5,324 s each on 4 vCPUs (AMD EPYC, Intel Xeon).", "r²SCAN relaxation, 127 runs (162 atoms): 122 to 1,111 s each on 16 vCPUs (AMD EPYC, Intel Xeon).", "HSE06 single point, 4 runs (162 atoms): 418 to 564 s each on 16 vCPUs (AMD EPYC)."]}